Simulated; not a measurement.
{"material": "Tm on β-Ga₂O₃(001)", "family": "contacts to zinc oxide and gallium oxide", "design": {"semiconductor": "beta-Ga2O3", "face": "(001)", "contact": "Tm"}, "name": "Tm on β-Ga₂O₃(001)", "semiconductor": "beta-Ga2O3", "semiconductor_face": "(001)", "contact": "Tm", "contact_structure": "hcp", "contact_space_group": "P6_3/mmc", "spin": "none, so any magnetic order is left out", "terminating_element": null, "segregated_element": null, "method": "Periodic cells of alternating semiconductor and contact, each with two interfaces and its own orientation of the contact, which takes the strain. The learned potential PET-MAD chose each cell's endings and arrangement. Our DFT code then relaxed all but the semiconductor's middle in r²SCAN (PAW, 480 eV). A barrier joins r²SCAN's Fermi level to the bulk's HSE06 band edges through the electrostatic potential in that middle. It and the interface energy are means of the cell's two interfaces. The interface energy is against the bulk semiconductor and the strained contact, whose strain energy is the learned potential's, at the chemical potentials given, which are in the middle of any range that is left free, and against the pure element for any added atoms. That with no reservoir has each cell at the potentials that favour it least, of those that the two crystals allow. A relaxation has settled once its forces are under 0.12 eV/Å and the next step promises under 0.03 eV, or once they are under 0.35 eV/Å and two steps have gained under 0.03 eV.", "check_against_measurements": {"summary": "This method failed its comparison with measurements on such contacts. Against published electron barriers of 28 contacts on ZnO and β-Ga₂O₃, it was 0.57 eV off (root mean square), and 0.28 eV too low on average. The difference between two contacts was 0.75 eV off, which is worse than the 0.25 eV of predicting none, as it makes barriers vary with the metal far more than measured ones do. Compounds and interface energies are unchecked. That comparison came before the search was made to favour stoichiometric faces, and a rerun of most of its cases was still worse than predicting none. The calculated gaps of ZnO and β-Ga₂O₃ are only 2.50 and 4.19 eV, against a measured 3.35 (as quoted in Allen's thesis, University of Canterbury, 2008) and 4.88 (as quoted by Mock et al., Physical Review B 96, 245205, 2017), so hole barriers are probably too low. So these values are this method's, and aren't known to be a real contact's.", "properties": {}}, "known_limit": "Where our DFT code holds a lanthanide's 4f shell in the core, it uses pslibrary's PAW files with an added f projector. That projector was set by agreement with VASP, so a repeat in VASP isn't wholly independent.", "notes": ["the 4f electrons of Tm are held in the core, as for a trivalent atom", "every interface is clean and at 0 K; the search lets the outer 3 to 4 Å of each crystal mix, which for a reactive metal can take up most or all of the contact, as that may be only 11 Å thick", "the search is short and can miss the lowest arrangement, and the barriers have no image lowering or band bending", "the k-mesh is shifted to leave out the zone's centre, so states at a band's very edge aren't sampled; a negative barrier means that the Fermi level lies in the band, and its size is rough", "the learned potential was given Y in place of Tm", "in choosing the cells, any more or less O than a stoichiometric face has was priced at whichever end of the semiconductor's range of chemical potentials favours it least"], "caution": "Some of these results are doubtful; see the notes after them.", "electron_barrier_eV": -0.16, "hole_barrier_eV": 4.35, "hse06_band_gap_eV": 4.19, "interface_energy_J_per_m2": -7.28, "interface_energy_with_no_reservoir_J_per_m2": -5.22, "values_are": "means over the cells", "cells_without_a_result": 0, "barrier_standard_error_eV": 0.19, "barrier_standard_error_is": "from the 0.27 eV by which such a contact's cells usually scatter", "chemical_potentials_against_the_elements_eV": {"Ga": -2.61, "O": -1.74, "Tm": 0.0}, "cells": [{"contact_face": "(0001)", "contact_strains_percent": [6.7, -4.6], "area_angstrom2": 55.9, "formula": "Ga48O81Tm31", "electron_barrier_eV": -0.17, "hole_barrier_eV": 4.36, "interface_energy_J_per_m2": -7.48, "rough_electron_barriers_at_the_semiconductors_upper_and_lower_faces_from_the_field_in_its_middle_eV": [-0.27, -0.08], "k_mesh": [4, 4, 1], "largest_force_eV_per_angstrom": 0.235, "relaxation_settled": true, "thickest_mixed_layer_angstrom": 5.2, "contact_atoms": 31, "contact_atoms_over_3.6_angstrom_from_the_semiconductors": 12, "structure_from_the_learned_potential": {"lattice_angstrom": [[-1.519, 6.128, 0.0], [-9.115, 0.0, 0.0], [4.267, 0.543, 41.215]], "species": ["Tm", "Tm", "Tm", "Tm", "Tm", "O", "O", "O", "O", "O", "O", "Tm", "Tm", "Tm", "Tm", "Tm", "O", "O", "O", "Ga", "Ga", "Ga", "Tm", "O", "Ga", "Ga", "Ga", "O", "O", "O", "O", "O", "O", "Ga", "Ga", "Ga", "O", "O", "O", "Ga", "Ga", "Ga", "O", "O", "O", "O", "O", "O", "Ga", "Ga", "Ga", "O", "O", "O", "Ga", "Ga", "Ga", "O", "O", "O", "O", "O", "O", "Ga", "Ga", "Ga", "O", "O", "O", "Ga", "Ga", "Ga", "O", "O", "O", "O", "O", "O", "Ga", "Ga", "Ga", "O", "O", "O", "Ga", "Ga", "Ga", "O", "O", "O", "O", "O", "O", "Ga", "Ga", "Ga", "O", "O", "O", "Ga", "Ga", "Ga", "O", "O", "O", "O", "O", "O", "Ga", "Ga", "Ga", "O", "O", "O", "Ga", "Ga", "Ga", "O", "O", "O", "O", "O", "O", "Ga", "Ga", "Ga", "O", "Ga", "O", "O", "Ga", "Ga", "O", "O", "O", "O", "O", "O", "Tm", "Tm", "Tm", "Tm", "Tm", "O", "O", "Tm", "Tm", "Tm", "Tm", "Tm", "Tm", "Tm", "Tm", "Tm", "Tm", "Tm", "Tm", "Tm", "Tm", "Tm"], "cartesian_positions_angstrom": [[-3.547, 0.646, -16.502], [-2.798, 4.192, -16.428], [-6.044, 3.097, -16.386], [-8.546, 5.729, -16.174], [-9.297, 2.092, -16.203], [-4.816, 4.637, -15.298], [-2.122, 1.838, -15.138], [-7.995, 3.804, -14.994], [-5.444, 1.176, -14.93], [-8.374, 0.697, -14.693], [-2.378, 4.411, -14.137], [-6.262, 5.258, -13.669], [-3.825, 2.712, -13.706], [-1.309, 0.375, -13.469], [-9.558, 4.087, -13.149], [-6.984, 1.475, -12.942], [-3.421, 0.642, -12.92], [-5.722, 3.387, -12.661], [-8.105, 5.536, -12.63], [-9.346, 1.808, -11.302], [-2.731, 2.201, -11.111], [-2.118, 5.262, -10.714], [-5.473, 3.504, -10.446], [-6.191, 1.52, -10.678], [-9.095, 3.413, -9.557], [-2.872, 0.514, -9.359], [-6.154, 0.349, -9.333], [-7.492, 4.609, -9.356], [-4.577, 4.73, -8.83], [-1.36, 4.611, -8.91], [-4.601, 0.597, -8.16], [-7.46, 0.599, -8.036], [-1.546, 0.564, -8.022], [-3.039, 4.832, -7.502], [-5.997, 4.864, -7.404], [-9.223, 5.01, -7.31], [-9.084, 2.965, -7.452], [-6.042, 2.928, -7.439], [-3.018, 2.914, -7.292], [-1.493, 1.956, -6.846], [-4.543, 1.986, -6.845], [-7.56, 2.031, -6.861], [-1.592, 5.176, -6.256], [-7.585, 5.039, -6.337], [-4.54, 5.146, -6.262], [-7.596, 1.546, -5.112], [-4.571, 1.506, -5.095], [-1.497, 1.557, -5.076], [-1.519, 4.751, -4.484], [-7.596, 4.751, -4.484], [-4.557, 4.751, -4.484], [-9.115, 3.757, -4.196], [-6.076, 3.757, -4.196], [-3.038, 3.757, -4.196], [-9.115, 1.848, -3.866], [-6.076, 1.848, -3.866], [-3.038, 1.848, -3.866], [-1.519, 6.085, -3.178], [-7.596, 6.085, -3.178], [-4.557, 6.085, -3.178], [-7.596, 2.013, -2.462], [-4.557, 2.013, -2.462], [-1.519, 2.013, -2.462], [-7.596, 0.123, -1.775], [-4.557, 0.123, -1.775], [-1.519, 0.123, -1.775], [-9.115, 4.341, -1.445], [-6.076, 4.341, -1.445], [-3.038, 4.341, -1.445], [-7.596, 3.348, -1.156], [-4.557, 3.348, -1.156], [-1.519, 3.348, -1.156], [-9.115, 0.476, -0.616], [-6.076, 0.476, -0.616], [-3.038, 0.476, -0.616], [-7.596, 2.88, 0.616], [-4.557, 2.88, 0.616], [-1.519, 2.88, 0.616], [-9.115, 0.008, 1.156], [-6.076, 0.008, 1.156], [-3.038, 0.008, 1.156], [-9.115, 5.143, 1.445], [-6.076, 5.143, 1.445], [-3.038, 5.143, 1.445], [-9.115, 3.233, 1.775], [-6.076, 3.233, 1.775], [-3.038, 3.233, 1.775], [-9.115, 1.343, 2.462], [-6.076, 1.343, 2.462], [-3.038, 1.343, 2.462], [-7.596, 3.399, 3.178], [-4.557, 3.399, 3.178], [-1.519, 3.399, 3.178], [-7.596, 1.509, 3.866], [-4.557, 1.509, 3.866], [-1.519, 1.509, 3.866], [-9.115, 5.727, 4.196], [-6.076, 5.727, 4.196], [-3.038, 5.727, 4.196], [-7.596, 4.734, 4.484], [-4.557, 4.734, 4.484], [-1.519, 4.734, 4.484], [-9.116, 1.878, 5.059], [-6.072, 1.864, 5.066], [-3.039, 1.877, 5.063], [-7.593, 4.285, 6.283], [-4.564, 4.274, 6.282], [-1.519, 4.28, 6.289], [-9.117, 1.403, 6.802], [-3.041, 1.416, 6.81], [-6.064, 1.402, 6.818], [-7.595, 0.431, 7.196], [-1.524, 0.423, 7.197], [-4.546, 0.417, 7.234], [-3.05, 4.623, 7.388], [-9.103, 4.644, 7.393], [-6.08, 4.612, 7.407], [-6.076, 2.745, 8.147], [-9.109, 2.748, 8.147], [-3.054, 2.743, 8.173], [-1.505, 4.811, 8.851], [-4.534, 4.798, 8.87], [-7.619, 4.772, 8.88], [-1.48, 2.996, 9.489], [-7.594, 2.886, 9.506], [-4.56, 2.938, 9.594], [-1.513, 1.092, 9.879], [-3.091, 0.118, 9.968], [-7.605, 1.0, 9.974], [-4.661, 1.04, 10.018], [-1.536, 6.14, 10.096], [-7.654, 6.074, 10.173], [-6.069, 3.269, 10.755], [-2.936, 3.203, 10.825], [-9.092, 3.076, 10.909], [-4.46, 6.144, 11.819], [-1.839, 5.863, 11.91], [-7.767, 5.57, 11.983], [-1.501, 1.773, 12.231], [-7.264, 3.388, 12.544], [-3.57, 4.333, 12.697], [-4.612, 0.51, 13.138], [-9.468, 5.879, 13.427], [-3.302, 2.25, 13.5], [-5.621, 4.486, 13.594], [-3.068, 2.202, 15.747], [-5.711, 4.492, 15.809], [-8.956, 3.195, 15.857], [-6.461, 0.902, 16.265], [-2.33, 5.754, 16.253], [-3.537, 4.047, 18.907], [-1.032, 1.715, 18.899], [-9.255, 5.305, 18.914], [-6.85, 2.917, 18.923], [-4.307, 0.455, 18.89], [-3.074, 2.082, 21.886], [-2.183, 5.757, 21.814], [-8.864, 3.322, 21.872], [-6.387, 0.903, 21.853], [-5.478, 4.559, 21.9]]}, "structure_relaxed_in_r2scan": {"lattice_angstrom": [[-1.519, 6.128, 0.0], [-9.115, 0.0, 0.0], [3.921, 0.494, 40.3]], "species": ["Tm", "Tm", "Tm", "Tm", "Tm", "O", "O", "O", "O", "O", "O", "Tm", "Tm", "Tm", "Tm", "Tm", "O", "O", "O", "Ga", "Ga", "Ga", "Tm", "O", "Ga", "Ga", "Ga", "O", "O", "O", "O", "O", "O", "Ga", "Ga", "Ga", "O", "O", "O", "Ga", "Ga", "Ga", "O", "O", "O", "O", "O", "O", "Ga", "Ga", "Ga", "O", "O", "O", "Ga", "Ga", "Ga", "O", "O", "O", "O", "O", "O", "Ga", "Ga", "Ga", "O", "O", "O", "Ga", "Ga", "Ga", "O", "O", "O", "O", "O", "O", "Ga", "Ga", "Ga", "O", "O", "O", "Ga", "Ga", "Ga", "O", "O", "O", "O", "O", "O", "Ga", "Ga", "Ga", "O", "O", "O", "Ga", "Ga", "Ga", "O", "O", "O", "O", "O", "O", "Ga", "Ga", "Ga", "O", "O", "O", "Ga", "Ga", "Ga", "O", "O", "O", "O", "O", "O", "Ga", "Ga", "Ga", "O", "Ga", "O", "O", "Ga", "Ga", "O", "O", "O", "O", "O", "O", "Tm", "Tm", "Tm", "Tm", "Tm", "O", "O", "Tm", "Tm", "Tm", "Tm", "Tm", "Tm", "Tm", "Tm", "Tm", "Tm", "Tm", "Tm", "Tm", "Tm", "Tm"], "cartesian_positions_angstrom": [[-3.29, 0.838, -15.942], [-2.809, 4.309, -16.152], [-5.914, 2.892, -16.133], [-8.582, 5.766, -15.964], [-9.17, 2.249, -16.014], [-5.24, 4.845, -15.593], [-1.748, 2.263, -14.708], [-7.879, 3.809, -14.879], [-5.751, 1.081, -14.804], [-8.448, 0.666, -14.492], [-2.695, 4.607, -13.933], [-6.356, 5.13, -13.675], [-3.778, 2.747, -13.482], [-1.264, 0.554, -13.342], [-9.717, 4.092, -13.296], [-6.951, 1.406, -12.856], [-3.418, 0.606, -13.593], [-5.678, 3.385, -12.621], [-8.181, 5.469, -12.66], [-9.248, 1.917, -11.19], [-2.5, 2.841, -11.058], [-1.932, 5.301, -10.605], [-5.478, 3.583, -10.373], [-6.089, 1.562, -10.652], [-8.941, 3.405, -9.437], [-2.366, 0.75, -9.828], [-6.025, 0.424, -9.265], [-7.336, 4.659, -9.298], [-4.546, 4.483, -8.706], [-1.151, 4.663, -8.853], [-4.597, 0.616, -8.06], [-7.389, 0.68, -8.005], [-1.538, 0.56, -8.078], [-3.113, 4.865, -7.486], [-5.965, 4.908, -7.441], [-9.241, 5.112, -7.271], [-9.069, 2.968, -7.351], [-6.028, 2.976, -7.205], [-2.962, 2.968, -7.117], [-1.479, 1.917, -6.863], [-4.496, 1.994, -6.834], [-7.541, 2.059, -6.799], [-1.617, 5.271, -6.224], [-7.607, 5.09, -6.312], [-4.551, 5.246, -6.212], [-7.598, 1.522, -5.049], [-4.564, 1.528, -5.042], [-1.485, 1.561, -5.051], [-1.519, 4.751, -4.484], [-7.596, 4.751, -4.484], [-4.557, 4.751, -4.484], [-9.115, 3.757, -4.196], [-6.076, 3.757, -4.196], [-3.038, 3.757, -4.196], [-9.115, 1.848, -3.866], [-6.076, 1.848, -3.866], [-3.038, 1.848, -3.866], [-1.519, 6.085, -3.178], [-7.596, 6.085, -3.178], [-4.557, 6.085, -3.178], [-7.596, 2.013, -2.462], [-4.557, 2.013, -2.462], [-1.519, 2.013, -2.462], [-7.596, 0.123, -1.775], [-4.557, 0.123, -1.775], [-1.519, 0.123, -1.775], [-9.115, 4.341, -1.445], [-6.076, 4.341, -1.445], [-3.038, 4.341, -1.445], [-7.596, 3.348, -1.156], [-4.557, 3.348, -1.156], [-1.519, 3.348, -1.156], [-9.115, 0.476, -0.616], [-6.076, 0.476, -0.616], [-3.038, 0.476, -0.616], [-7.596, 2.88, 0.616], [-4.557, 2.88, 0.616], [-1.519, 2.88, 0.616], [-9.115, 0.008, 1.156], [-6.076, 0.008, 1.156], [-3.038, 0.008, 1.156], [-9.115, 5.143, 1.445], [-6.076, 5.143, 1.445], [-3.038, 5.143, 1.445], [-9.115, 3.233, 1.775], [-6.076, 3.233, 1.775], [-3.038, 3.233, 1.775], [-9.115, 1.343, 2.462], [-6.076, 1.343, 2.462], [-3.038, 1.343, 2.462], [-7.596, 3.399, 3.178], [-4.557, 3.399, 3.178], [-1.519, 3.399, 3.178], [-7.596, 1.509, 3.866], [-4.557, 1.509, 3.866], [-1.519, 1.509, 3.866], [-9.115, 5.727, 4.196], [-6.076, 5.727, 4.196], [-3.038, 5.727, 4.196], [-7.596, 4.734, 4.484], [-4.557, 4.734, 4.484], [-1.519, 4.734, 4.484], [-9.118, 1.856, 5.034], [-6.073, 1.847, 5.039], [-3.038, 1.854, 5.041], [-7.596, 4.272, 6.264], [-4.563, 4.264, 6.266], [-1.518, 4.267, 6.267], [-9.12, 1.393, 6.805], [-3.042, 1.407, 6.817], [-6.066, 1.396, 6.82], [-7.595, 0.406, 7.119], [-1.525, 0.4, 7.15], [-4.549, 0.39, 7.16], [-3.047, 4.597, 7.397], [-9.102, 4.628, 7.404], [-6.084, 4.59, 7.42], [-6.082, 2.735, 8.123], [-9.111, 2.739, 8.117], [-3.043, 2.739, 8.147], [-1.51, 4.808, 8.821], [-4.544, 4.789, 8.845], [-7.618, 4.778, 8.853], [-1.473, 2.994, 9.511], [-7.606, 2.875, 9.52], [-4.561, 2.939, 9.635], [-1.512, 1.088, 9.868], [-3.075, 0.095, 9.98], [-7.595, 0.979, 9.878], [-4.634, 1.036, 9.936], [-1.526, 6.14, 10.084], [-7.631, 6.089, 10.169], [-6.116, 3.24, 10.736], [-2.942, 3.211, 10.805], [-9.094, 3.052, 10.864], [-4.439, 6.1, 11.804], [-1.81, 5.852, 11.877], [-7.712, 5.586, 11.955], [-1.511, 1.704, 12.218], [-7.253, 3.445, 12.541], [-3.474, 4.329, 12.698], [-4.54, 0.416, 13.172], [-9.438, 5.945, 13.383], [-3.308, 2.221, 13.399], [-5.525, 4.364, 13.453], [-2.919, 2.218, 15.541], [-5.626, 4.309, 15.604], [-8.856, 3.304, 15.742], [-6.454, 0.749, 16.131], [-2.363, 5.722, 16.067], [-3.427, 3.89, 18.556], [-0.89, 1.652, 18.542], [-9.142, 5.2, 18.726], [-6.696, 2.85, 18.58], [-4.136, 0.314, 18.452], [-2.983, 1.986, 21.239], [-2.121, 5.617, 21.34], [-8.754, 3.0, 21.359], [-6.157, 0.835, 21.372], [-5.488, 4.45, 21.352]]}}, {"contact_face": "(0001)", "contact_strains_percent": [-1.4, -1.6], "area_angstrom2": 74.5, "formula": "Ga64O106Tm44", "electron_barrier_eV": -0.16, "hole_barrier_eV": 4.35, "interface_energy_J_per_m2": -7.07, "rough_electron_barriers_at_the_semiconductors_upper_and_lower_faces_from_the_field_in_its_middle_eV": [-0.23, -0.09], "k_mesh": [4, 2, 1], "largest_force_eV_per_angstrom": 0.084, "relaxation_settled": true, "thickest_mixed_layer_angstrom": 6.6, "contact_atoms": 44, "contact_atoms_over_3.6_angstrom_from_the_semiconductors": 16, "structure_from_the_learned_potential": {"lattice_angstrom": [[6.077, 0.0, 0.0], [3.038, 12.256, 0.0], [3.535, 3.904, 42.305]], "species": ["Tm", "Tm", "Tm", "Tm", "Tm", "Tm", "Tm", "O", "O", "O", "O", "O", "Tm", "Tm", "O", "Tm", "Tm", "O", "Tm", "Tm", "Tm", "O", "O", "Ga", "O", "O", "Ga", "O", "O", "Ga", "Ga", "Tm", "Ga", "Ga", "Ga", "Ga", "O", "O", "O", "O", "O", "O", "O", "O", "Ga", "Ga", "Ga", "Ga", "O", "O", "O", "O", "Ga", "Ga", "Ga", "Ga", "O", "O", "O", "O", "O", "O", "O", "O", "Ga", "Ga", "Ga", "Ga", "O", "O", "O", "O", "Ga", "Ga", "Ga", "Ga", "O", "O", "O", "O", "O", "O", "O", "O", "Ga", "Ga", "Ga", "Ga", "O", "O", "O", "O", "Ga", "Ga", "Ga", "Ga", "O", "O", "O", "O", "O", "O", "O", "O", "Ga", "Ga", "Ga", "Ga", "O", "O", "O", "O", "Ga", "Ga", "Ga", "Ga", "O", "O", "O", "O", "O", "O", "O", "O", "Ga", "Ga", "Ga", "Ga", "O", "O", "O", "O", "Ga", "Ga", "Ga", "Ga", "O", "O", "O", "O", "O", "O", "O", "O", "Ga", "Ga", "Ga", "Ga", "O", "O", "O", "O", "Ga", "Ga", "Ga", "Ga", "O", "O", "O", "O", "O", "O", "O", "O", "Ga", "Ga", "Ga", "Ga", "O", "O", "Ga", "Ga", "Ga", "Ga", "O", "O", "Tm", "O", "Tm", "Tm", "O", "O", "Tm", "O", "O", "O", "O", "Tm", "Tm", "O", "Tm", "Tm", "Tm", "O", "Tm", "Tm", "Tm", "Tm", "Tm", "Tm", "Tm", "Tm", "Tm", "Tm", "Tm", "Tm", "Tm", "Tm", "Tm", "Tm", "Tm", "Tm", "Tm", "Tm"], "cartesian_positions_angstrom": [[3.824, 2.664, -16.485], [6.819, 11.299, -16.316], [0.882, 0.742, -16.255], [6.869, 4.542, -16.227], [3.873, 6.16, -15.973], [6.897, 7.987, -15.798], [3.745, 9.562, -15.793], [4.877, 0.915, -15.725], [2.413, 0.671, -14.53], [6.744, 4.729, -14.052], [4.003, 6.309, -13.735], [6.916, 7.894, -13.51], [1.786, 2.705, -13.583], [4.635, 0.673, -13.506], [3.897, 9.405, -13.487], [4.781, 11.42, -13.01], [4.823, 4.199, -13.036], [5.886, 2.253, -12.982], [1.936, 6.032, -12.75], [7.965, 9.684, -12.665], [4.979, 7.765, -12.414], [2.771, 4.139, -12.404], [8.935, 11.666, -11.925], [3.094, 1.642, -11.132], [6.198, 6.322, -11.03], [3.165, 6.527, -10.929], [6.025, 9.926, -10.498], [7.661, 8.693, -10.42], [4.701, 8.509, -10.191], [1.377, 3.298, -10.232], [4.9, 3.265, -10.189], [6.022, 0.455, -9.965], [7.624, 6.616, -9.713], [4.655, 6.518, -9.669], [3.096, 8.984, -9.391], [3.009, 0.375, -9.174], [1.639, 4.789, -8.936], [3.065, 10.711, -8.819], [4.55, 4.771, -8.86], [6.071, 10.729, -8.77], [3.032, 7.203, -8.455], [6.122, 6.796, -8.283], [1.457, 0.571, -8.068], [4.586, 0.539, -8.06], [6.096, 4.899, -7.488], [3.059, 4.706, -7.512], [4.531, 10.949, -7.367], [7.601, 10.941, -7.363], [3.048, 2.828, -7.308], [6.085, 2.947, -7.274], [7.616, 9.029, -7.207], [4.519, 9.019, -7.208], [6.07, 8.071, -6.872], [4.596, 1.941, -6.81], [1.498, 1.952, -6.801], [3.024, 8.023, -6.731], [6.064, 11.298, -6.267], [4.538, 5.204, -6.326], [3.03, 11.312, -6.255], [1.563, 5.185, -6.341], [3.035, 7.543, -5.022], [1.516, 1.507, -5.055], [6.076, 7.617, -5.1], [4.563, 1.51, -5.059], [6.076, 10.878, -4.484], [4.557, 4.751, -4.484], [3.038, 10.878, -4.484], [1.519, 4.751, -4.484], [3.038, 3.757, -4.196], [4.557, 9.885, -4.196], [6.076, 3.757, -4.196], [7.596, 9.885, -4.196], [3.038, 1.848, -3.866], [4.557, 7.976, -3.866], [6.076, 1.848, -3.866], [7.596, 7.976, -3.866], [6.076, 12.213, -3.178], [4.557, 6.085, -3.178], [3.038, 12.213, -3.178], [1.519, 6.085, -3.178], [3.038, 8.141, -2.462], [1.519, 2.013, -2.462], [6.076, 8.141, -2.462], [4.557, 2.013, -2.462], [3.038, 6.251, -1.775], [1.519, 0.123, -1.775], [6.076, 6.251, -1.775], [4.557, 0.123, -1.775], [3.038, 4.341, -1.445], [4.557, 10.469, -1.445], [6.076, 4.341, -1.445], [7.596, 10.469, -1.445], [3.038, 9.476, -1.156], [1.519, 3.348, -1.156], [6.076, 9.476, -1.156], [4.557, 3.348, -1.156], [3.038, 0.476, -0.616], [4.557, 6.604, -0.616], [6.076, 0.476, -0.616], [7.596, 6.604, -0.616], [3.038, 9.008, 0.616], [1.519, 2.88, 0.616], [6.076, 9.008, 0.616], [4.557, 2.88, 0.616], [3.038, 0.008, 1.156], [4.557, 6.136, 1.156], [6.076, 0.008, 1.156], [7.596, 6.136, 1.156], [3.038, 5.143, 1.445], [4.557, 11.271, 1.445], [6.076, 5.143, 1.445], [7.596, 11.271, 1.445], [3.038, 3.233, 1.775], [4.557, 9.361, 1.775], [6.076, 3.233, 1.775], [7.596, 9.361, 1.775], [3.038, 1.343, 2.462], [4.557, 7.471, 2.462], [6.076, 1.343, 2.462], [7.596, 7.471, 2.462], [3.038, 9.527, 3.178], [1.519, 3.399, 3.178], [6.076, 9.527, 3.178], [4.557, 3.399, 3.178], [3.038, 7.636, 3.866], [1.519, 1.509, 3.866], [6.076, 7.636, 3.866], [4.557, 1.509, 3.866], [3.038, 5.727, 4.196], [4.557, 11.855, 4.196], [6.076, 5.727, 4.196], [7.596, 11.855, 4.196], [3.038, 10.861, 4.484], [1.519, 4.734, 4.484], [6.076, 10.861, 4.484], [4.557, 4.734, 4.484], [3.041, 1.881, 5.053], [4.557, 7.958, 5.08], [6.077, 1.893, 5.039], [7.599, 7.966, 5.067], [3.041, 10.479, 6.309], [1.512, 4.325, 6.293], [6.076, 10.43, 6.271], [4.548, 4.34, 6.303], [6.092, 1.385, 6.771], [3.047, 1.373, 6.79], [7.607, 7.511, 6.816], [4.559, 7.494, 6.832], [1.526, 0.445, 7.192], [4.574, 0.461, 7.236], [3.037, 6.56, 7.315], [6.092, 6.574, 7.317], [6.078, 4.632, 7.412], [3.017, 4.634, 7.418], [4.575, 10.809, 7.424], [7.581, 10.812, 7.418], [7.63, 8.909, 8.079], [6.106, 2.714, 8.099], [4.52, 8.888, 8.111], [3.066, 2.719, 8.115], [6.091, 10.952, 8.799], [4.625, 4.794, 8.941], [1.578, 4.716, 8.956], [3.044, 10.986, 8.963], [4.588, 2.816, 9.329], [6.057, 9.045, 9.406], [3.012, 9.037, 9.454], [1.596, 2.808, 9.569], [1.619, 0.989, 10.099], [4.568, 1.051, 10.245], [3.095, 12.291, 10.297], [6.064, 5.261, 10.346], [3.043, 5.35, 10.405], [6.089, 11.945, 10.489], [6.079, 3.288, 10.654], [3.165, 3.355, 10.716], [7.344, 7.61, 11.672], [3.146, 11.848, 12.178], [4.306, 9.655, 12.244], [4.673, 2.491, 12.266], [5.367, 7.848, 12.593], [2.275, 9.102, 13.077], [7.346, 11.199, 13.351], [3.502, 1.023, 13.374], [7.442, 6.273, 13.57], [4.052, 4.073, 13.722], [6.439, 2.602, 13.778], [5.173, 6.075, 13.774], [1.421, 0.61, 13.842], [5.252, 10.692, 13.992], [1.93, 4.206, 14.194], [2.137, 7.865, 14.891], [5.064, 3.044, 15.659], [6.105, 4.97, 15.704], [5.142, 10.061, 16.135], [4.859, 6.533, 17.076], [8.276, 11.774, 17.204], [1.701, 4.905, 17.422], [2.102, 1.42, 17.398], [7.835, 8.477, 17.926], [4.286, 11.782, 20.136], [7.316, 10.322, 20.523], [4.349, 8.393, 20.156], [1.217, 3.033, 20.278], [4.33, 1.427, 20.033], [7.264, 6.569, 20.393], [4.246, 4.853, 20.077], [8.467, 11.932, 23.426], [5.324, 10.136, 23.291], [8.336, 8.411, 23.166], [5.301, 3.065, 23.117], [2.395, 1.246, 23.167], [5.208, 6.555, 23.145], [2.254, 4.766, 23.003]]}, "structure_relaxed_in_r2scan": {"lattice_angstrom": [[6.077, 0.0, 0.0], [3.038, 12.256, 0.0], [3.51, 4.004, 41.382]], "species": ["Tm", "Tm", "Tm", "Tm", "Tm", "Tm", "Tm", "O", "O", "O", "O", "O", "Tm", "Tm", "O", "Tm", "Tm", "O", "Tm", "Tm", "Tm", "O", "O", "Ga", "O", "O", "Ga", "O", "O", "Ga", "Ga", "Tm", "Ga", "Ga", "Ga", "Ga", "O", "O", "O", "O", "O", "O", "O", "O", "Ga", "Ga", "Ga", "Ga", "O", "O", "O", "O", "Ga", "Ga", "Ga", "Ga", "O", "O", "O", "O", "O", "O", "O", "O", "Ga", "Ga", "Ga", "Ga", "O", "O", "O", "O", "Ga", "Ga", "Ga", "Ga", "O", "O", "O", "O", "O", "O", "O", "O", "Ga", "Ga", "Ga", "Ga", "O", "O", "O", "O", "Ga", "Ga", "Ga", "Ga", "O", "O", "O", "O", "O", "O", "O", "O", "Ga", "Ga", "Ga", "Ga", "O", "O", "O", "O", "Ga", "Ga", "Ga", "Ga", "O", "O", "O", "O", "O", "O", "O", "O", "Ga", "Ga", "Ga", "Ga", "O", "O", "O", "O", "Ga", "Ga", "Ga", "Ga", "O", "O", "O", "O", "O", "O", "O", "O", "Ga", "Ga", "Ga", "Ga", "O", "O", "O", "O", "Ga", "Ga", "Ga", "Ga", "O", "O", "O", "O", "O", "O", "O", "O", "Ga", "Ga", "Ga", "Ga", "O", "O", "Ga", "Ga", "Ga", "Ga", "O", "O", "Tm", "O", "Tm", "Tm", "O", "O", "Tm", "O", "O", "O", "O", "Tm", "Tm", "O", "Tm", "Tm", "Tm", "O", "Tm", "Tm", "Tm", "Tm", "Tm", "Tm", "Tm", "Tm", "Tm", "Tm", "Tm", "Tm", "Tm", "Tm", "Tm", "Tm", "Tm", "Tm", "Tm", "Tm"], "cartesian_positions_angstrom": [[3.769, 2.494, -15.99], [6.688, 11.292, -16.013], [0.758, 0.782, -15.937], [6.908, 4.394, -15.977], [3.724, 6.041, -15.739], [6.812, 7.906, -15.572], [3.729, 9.547, -15.582], [4.823, 0.686, -16.599], [2.774, 0.892, -14.518], [6.656, 4.784, -13.853], [3.841, 6.278, -13.511], [6.894, 7.802, -13.385], [1.491, 2.653, -13.459], [4.777, 0.734, -13.183], [3.831, 9.355, -13.408], [4.785, 11.487, -13.06], [4.714, 4.22, -13.332], [5.551, 2.397, -14.498], [1.796, 5.984, -12.565], [7.935, 9.685, -12.619], [4.936, 7.762, -12.373], [2.947, 3.928, -14.537], [8.861, 11.545, -11.856], [2.767, 1.505, -11.241], [6.138, 6.401, -10.952], [3.017, 6.454, -10.834], [5.864, 10.087, -10.526], [7.587, 8.955, -10.579], [4.607, 8.516, -10.255], [1.248, 3.425, -10.612], [5.006, 2.711, -11.006], [6.226, 0.343, -9.981], [7.556, 6.478, -9.591], [4.588, 6.508, -9.648], [2.987, 9.007, -9.511], [3.046, 0.504, -9.194], [1.541, 4.75, -8.817], [3.064, 10.671, -8.756], [4.477, 4.888, -8.74], [6.097, 10.786, -8.737], [2.926, 7.346, -8.464], [6.104, 6.864, -8.255], [1.491, 0.565, -8.024], [4.622, 0.569, -8.093], [6.041, 4.873, -7.514], [3.037, 4.7, -7.491], [4.564, 10.965, -7.372], [7.605, 10.98, -7.388], [3.042, 2.836, -7.202], [6.073, 2.957, -7.16], [7.579, 9.09, -7.059], [4.545, 9.051, -7.086], [6.072, 8.07, -6.837], [4.595, 1.932, -6.822], [1.485, 1.952, -6.797], [3.013, 8.099, -6.732], [6.083, 11.36, -6.231], [4.528, 5.234, -6.259], [3.041, 11.334, -6.236], [1.543, 5.209, -6.296], [3.035, 7.59, -5.006], [1.515, 1.513, -5.022], [6.076, 7.625, -5.044], [4.562, 1.51, -5.034], [6.076, 10.878, -4.484], [4.557, 4.751, -4.484], [3.038, 10.878, -4.484], [1.519, 4.751, -4.484], [3.038, 3.757, -4.196], [4.557, 9.885, -4.196], [6.076, 3.757, -4.196], [7.596, 9.885, -4.196], [3.038, 1.848, -3.866], [4.557, 7.976, -3.866], [6.076, 1.848, -3.866], [7.596, 7.976, -3.866], [6.076, 12.213, -3.178], [4.557, 6.085, -3.178], [3.038, 12.213, -3.178], [1.519, 6.085, -3.178], [3.038, 8.141, -2.462], [1.519, 2.013, -2.462], [6.076, 8.141, -2.462], [4.557, 2.013, -2.462], [3.038, 6.251, -1.775], [1.519, 0.123, -1.775], [6.076, 6.251, -1.775], [4.557, 0.123, -1.775], [3.038, 4.341, -1.445], [4.557, 10.469, -1.445], [6.076, 4.341, -1.445], [7.596, 10.469, -1.445], [3.038, 9.476, -1.156], [1.519, 3.348, -1.156], [6.076, 9.476, -1.156], [4.557, 3.348, -1.156], [3.038, 0.476, -0.616], [4.557, 6.604, -0.616], [6.076, 0.476, -0.616], [7.596, 6.604, -0.616], [3.038, 9.008, 0.616], [1.519, 2.88, 0.616], [6.076, 9.008, 0.616], [4.557, 2.88, 0.616], [3.038, 0.008, 1.156], [4.557, 6.136, 1.156], [6.076, 0.008, 1.156], [7.596, 6.136, 1.156], [3.038, 5.143, 1.445], [4.557, 11.271, 1.445], [6.076, 5.143, 1.445], [7.596, 11.271, 1.445], [3.038, 3.233, 1.775], [4.557, 9.361, 1.775], [6.076, 3.233, 1.775], [7.596, 9.361, 1.775], [3.038, 1.343, 2.462], [4.557, 7.471, 2.462], [6.076, 1.343, 2.462], [7.596, 7.471, 2.462], [3.038, 9.527, 3.178], [1.519, 3.399, 3.178], [6.076, 9.527, 3.178], [4.557, 3.399, 3.178], [3.038, 7.636, 3.866], [1.519, 1.509, 3.866], [6.076, 7.636, 3.866], [4.557, 1.509, 3.866], [3.038, 5.727, 4.196], [4.557, 11.855, 4.196], [6.076, 5.727, 4.196], [7.596, 11.855, 4.196], [3.038, 10.861, 4.484], [1.519, 4.734, 4.484], [6.076, 10.861, 4.484], [4.557, 4.734, 4.484], [3.039, 1.856, 5.025], [4.556, 7.962, 5.047], [6.075, 1.864, 5.015], [7.6, 7.965, 5.037], [3.035, 10.46, 6.281], [1.523, 4.292, 6.259], [6.068, 10.408, 6.248], [4.574, 4.302, 6.271], [6.084, 1.37, 6.766], [3.039, 1.357, 6.782], [7.613, 7.521, 6.815], [4.56, 7.504, 6.825], [1.517, 0.411, 7.111], [4.565, 0.423, 7.142], [3.044, 6.551, 7.219], [6.093, 6.574, 7.219], [6.115, 4.639, 7.464], [3.05, 4.618, 7.434], [4.558, 10.788, 7.43], [7.573, 10.786, 7.438], [7.627, 8.902, 8.06], [6.104, 2.655, 8.094], [4.493, 8.887, 8.097], [3.062, 2.656, 8.096], [6.053, 10.948, 8.771], [4.652, 4.752, 8.826], [1.632, 4.683, 8.816], [2.978, 10.991, 8.937], [4.545, 2.817, 9.311], [6.01, 9.046, 9.403], [2.985, 9.039, 9.506], [1.502, 2.808, 9.554], [1.517, 0.982, 10.11], [4.476, 1.063, 10.24], [2.99, 12.273, 10.33], [5.571, 5.291, 10.579], [2.549, 5.351, 10.519], [5.988, 11.948, 10.515], [5.96, 3.296, 10.634], [3.017, 3.389, 10.683], [7.058, 7.661, 11.701], [3.004, 11.839, 12.199], [4.025, 9.68, 12.463], [4.495, 2.58, 12.214], [5.125, 7.92, 12.511], [1.941, 9.164, 12.978], [7.19, 11.319, 13.401], [3.313, 1.058, 13.138], [7.127, 6.352, 13.473], [3.786, 4.065, 13.649], [6.253, 2.681, 13.631], [4.89, 6.093, 13.597], [1.283, 0.729, 13.717], [5.132, 10.826, 13.928], [1.679, 4.292, 13.984], [1.866, 7.916, 14.775], [4.797, 3.183, 15.504], [5.822, 5.08, 15.539], [4.854, 10.247, 16.022], [4.61, 6.722, 16.786], [8.021, 11.877, 16.969], [1.457, 5.099, 17.101], [1.867, 1.574, 17.134], [7.673, 8.618, 17.738], [4.297, 11.816, 19.592], [7.32, 10.532, 20.22], [4.296, 8.46, 19.833], [1.286, 3.157, 19.942], [4.451, 1.602, 19.495], [7.2, 6.633, 20.074], [4.196, 4.94, 19.648], [8.491, 12.001, 22.967], [5.278, 10.169, 22.774], [8.3, 8.451, 22.63], [5.286, 3.13, 22.471], [2.389, 1.24, 22.472], [5.202, 6.626, 22.616], [2.275, 4.815, 22.652]]}}], "notes_on_the_results": {"notes": ["in cells 1 and 2 one or more of the contact's atoms have at least four O neighbours, as in their oxide, which the mixed layer's thickness can miss; the barrier is that of this reacted interface", "in cells 1 and 2 the two interfaces together hold much more O than the semiconductor's formula gives, as the search could add and remove atoms; a real contact with less O to draw on could have another barrier", "at electron barriers under 0.31 eV the Fermi level is inside r²SCAN's own conduction band, whose electrons may hold the barrier up", "in all of its cells the two crystals have mixed, so the interface isn't abrupt: the barrier there is that of the mixed layer found, and not of the contact's own crystal and face, and the interface energy includes the heat of that reaction, as far as this thin cell and short search let it go", "the search could add or remove atoms at the chemical potentials given, as if from a reservoir, and the interface energy includes what that gained; had the two crystals been their only source, with pure elements left over, the same cells would give −5.22 J/m², or less if those elements reacted in turn", "the learned potential has this contact's own cell up to 4% from r²SCAN's, so its choice of cells, and the strain energy that the interface energy rests on, are less sure", "the valence edge is the highest level on the k-mesh, without spin–orbit coupling, so the gap and the hole barrier may be a little over this method's converged values"]}, "run_times": ["structure search with the learned potential PET-MAD, 3 runs (160 to 214 atoms): 738 to 965 s each on 16 vCPUs (AMD EPYC).", "r²SCAN relaxation in our DFT code, 2 runs (160 to 214 atoms): 1,030 to 1,816 s each on 16 vCPUs (Intel Xeon).", "r²SCAN single point in our DFT code (160 atoms): 1,508 s on 16 vCPUs (AMD EPYC).", "r²SCAN single point in our DFT code (214 atoms): 190 s on 16 vCPUs (AMD EPYC)."]}